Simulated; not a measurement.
{"formula": "Ba4MgSn3O12", "space_group": "Im-3m", "property": "electric field gradients and quadrupole couplings", "method": {"name": "r²SCAN", "program": "dft", "known_error": "In our tests on 74 crystals, none a known magnet or with a U, 83 quadrupole couplings lay typically 10% from the measured ones, but small ones can be far off, and in four salts with nearly degenerate d orbitals Fe's Mössbauer splittings were mostly 1.6 to 3 times too large."}, "notes": ["The gradients are for atoms at rest. Vzz is the tensor's principal value of largest size. A coupling is the size of eQVzz/h, for the isotope's tabulated quadrupole moment Q (Stone, IAEA, INDC(NDS)-0833, 2021). A site's number counts its element's sites in the structure's order.", "Spin–orbit coupling is left out, which can move the gradients at and beside Sn. In our tests it moved some heavy elements' by next to nothing, and Bi's in Bi₂Se₃ by over half.", "The gradients are those of the magnetic state, whose order, uneven filling of the orbitals or slight distortion can give a site a gradient or an asymmetry that the structure's symmetry forbids. Where it makes a site's atoms differ, the largest is given. An NQR line leaves out the hyperfine field of that order, which would split it.", "The remaining notes are on the crystal's structure and ground state.", "r²SCAN can give a metal moments that are too large, or that the real one lacks, and can choose the wrong order."], "caution": "Some of these results are doubtful; see the notes after them.", "values": {"sites": {"Ba": {"Vzz_1e21_V_per_m2": -0.87, "asymmetry": 0.0, "isotope": "137Ba", "quadrupole_coupling_size_MHz": 4.94, "highest_NQR_line_MHz": 2.47}, "Mg": {"Vzz_1e21_V_per_m2": 0.0}, "Sn": {"Vzz_1e21_V_per_m2": -8.75, "asymmetry": 0.0}, "O1": {"Vzz_1e21_V_per_m2": 8.13, "asymmetry": 0.0, "Vzz_axis": "along ⟨100⟩ (towards a neighbouring Sn)", "isotope": "17O", "quadrupole_coupling_size_MHz": 5.03, "highest_NQR_line_MHz": 1.51}, "O2": {"Vzz_1e21_V_per_m2": 3.93, "asymmetry": 0.0, "Vzz_axis": "along ⟨100⟩ (along its bonds to Mg and Sn)", "isotope": "17O", "quadrupole_coupling_size_MHz": 2.43, "highest_NQR_line_MHz": 0.73}}}, "structure": {"cell": {"a": 8.28}, "sites": [["Ba", "8c", 0.25, 0.25, 0.25], ["Mg", "2a", 0, 0, 0], ["Sn", "6b", 0, 0.5, 0.5], ["O", "12d", 0.25, 0, 0.5], ["O", "12e", 0.2543, 0, 0]], "relaxed_in": "r²SCAN", "starting_structure": "a calculated one from the Alexandria database"}, "ground_state": {"method": "r²SCAN", "program": "dft", "energy_above_hull_meV_per_atom": 85, "magnetic_order": "ferromagnetic"}, "notes_on_the_results": {"notes": ["By Löwdin's projections, O1's p orbital along the axis of Vzz holds 1.55 electrons, and the two across it 1.75 each on average; O2's p orbital along the axis of Vzz holds 1.64 electrons, and the two across it 1.69 each on average. These counts move charge from anions to cations, so they compare only between sites with like neighbours, and to about 0.03 electron. In our tests such counts followed large changes of a gradient, but not always those of about 10%.", "At Ba and Sn, a coarser mesh of k-points may change the gradient by up to a quarter, or by 0.04 × 10²¹ V/m² where it is small.", "The remaining notes are on the crystal's structure and ground state.", "The ground state's Fermi level lies about 0.3 eV below a gap of about 2.9 eV, with 2 holes between them for every 20 atoms. The crystal's carriers and moments are those of holes in its anions' p bands. A functional without exact exchange spreads such holes too far, and so can a hybrid on the same symmetric structure. A real crystal would probably trap them, on single anions or in bonds between two, and not be a magnetic metal."]}, "run_times": {"this_property": ["r²SCAN single point with electric field gradients, 2 runs (20 atoms, spin-polarised): 19 s (7×7×7 k-mesh) and 56 s (9×9×9 k-mesh) on 16 vCPUs (Intel Xeon).", "r²SCAN single point (20 atoms, 8×8×8 k-mesh, spin-polarised): 32 s on 16 vCPUs (Intel Xeon).", "Together these used 29 vCPU-minutes."]}}